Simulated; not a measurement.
{"formula": "Li2CoCrO4", "space_group": "P2/m", "property": "band gap", "method": {"name": "HSE06, without phonons or spin–orbit coupling", "program": "dft", "known_error": "In our tests on 44 magnetic insulators of 3d metals, HSE06 missed the measured gap, mostly an edge of absorption, by 0.7 eV on average, and was usually too wide."}, "notes": ["Whether the gap is direct is judged in the zone of the magnetic cell, which is twice as large as the crystal's primitive cell and folds its bands.", "If this gap lies between the filled and the empty d levels of Co, HSE06 may overstate it, since in pyrite it sets such levels over 1 eV farther apart than GW does (Zhang and Jiang, 2021, Front. Chem. 9, 747972).", "Excitations within a partly filled d shell can absorb light far below this gap.", "The remaining notes are on the crystal's structure and ground state.", "r²SCAN+U can choose the wrong magnetic order, or give one to a crystal that really has none."], "values": {"band_gap_eV": 3.66, "gap_type": "indirect", "least_direct_gap_eV": 3.8, "sizes_of_the_largest_moments_within_atomic_spheres_μB": {"Cr": 2.43}}, "structure": {"cell": {"a": 4.949, "b": 2.85, "c": 5.021, "beta": 109.24}, "sites": [["Li", "1a", 0, 0, 0], ["Li", "1e", 0.5, 0.5, 0], ["Co", "1f", 0, 0.5, 0.5], ["Cr", "1g", 0.5, 0, 0.5], ["O", "2m", 0.234, 0, 0.721], ["O", "2n", 0.2509, 0.5, 0.2734]], "relaxed_in": "r²SCAN+U (U = 2.3 eV on Co and 1 eV on Cr)", "starting_structure": "a calculated one from the Alexandria database"}, "ground_state": {"method": "r²SCAN+U", "program": "dft", "energy_above_hull_meV_per_atom": 11, "band_gap_eV": 2.21, "magnetic_order": "antiferromagnetic"}, "run_times": {"this_property": ["HSE06 single point with band energies (16 atoms, 60 k-points, bands at 6 k-points, spin-polarised): 60 s on 16 vCPUs (Intel Xeon)."]}}